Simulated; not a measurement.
{"formula": "BaSr4Au2O8", "space_group": "I4/mmm", "property": "point defect", "of": {"defect": "K on Ba's site"}, "method": {"name": "HSE06 supercell at one k-point, with the atoms held where r²SCAN left them after a search in PBEsol, and corrected for its size", "program": "VASP 6.6.1, with our DFT code for the band gap and the permittivities, and pydefect 0.10.1 for the correction", "known_error": "Only two deep acceptors' levels were checked, which were 0.06 and 0.13 eV deeper than measured; it binds localised holes less deeply than our study in r²SCAN, by up to 2 eV in the widest gaps."}, "notes": ["Charges from +1 to −1 were calculated, in a supercell of 60 atoms whose images lie 10.7 Å apart. There, at one mean-value k-point, away from Γ, VASP relaxed eight defect structures with PBEsol, and then, with r²SCAN, the best at each charge that the defect held. A relaxation stops, often at its first step in the second functional, once it is predicted to gain under 4 meV more in the first or 8 meV in the second, and that gain is counted. One that runs out of steps may have up to 50 meV left. The size correction (after Kumagai and Oba) uses a static permittivity of 12.4 to 13.4 by axis.", "Only the nearest neighbours are listed, so longer bonds may be left out.", "The remaining notes are on the crystal's structure and ground state.", "In our tests on compounds of Rh, Ir, Pd, Pt or Au with oxygen or a halogen, the gap in r²SCAN was typically 30 to 50% narrower than HSE06's, which may itself be too wide."], "caution": "Some of these results are doubtful; see the notes after them.", "values": {"host_band_gap_eV": 3.02, "stable_charges": [0, -1], "further_charges_may_be_stable": true, "transition_levels": [{"charges": "0/-1", "above_valence_band_eV": null, "below_conduction_band_eV": null}]}, "structure": {"cell": {"a": 8.434, "c": 6.584}, "sites": [["Ba", "2a", 0, 0, 0], ["Sr", "8h", 0.2784, 0.2784, 0], ["Au", "4d", 0, 0.5, 0.25], ["O", "16n", 0, 0.2603, 0.2432]], "relaxed_in": "r²SCAN", "starting_structure": "a calculated one, made by putting other elements into a structure from the Materials Project or the Crystallography Open Database and relaxing it with the learned potential PET-OMat"}, "ground_state": {"method": "r²SCAN", "program": "our DFT code", "energy_above_hull_meV_per_atom": 0, "magnetic_order": "none"}, "notes_on_the_results": {"notes": ["VASP then ran HSE06 on two of the defect's structures and on the perfect cell, with the atoms held. Those are the states that were stable in r²SCAN or might become so, and the hybrid hasn't tested any other charge. The valence-band top is the perfect cell's highest level, moved by r²SCAN's step from its k-point to the true top, and the gap of 3.0 eV is HSE06's by our DFT code. These values leave out spin–orbit coupling, which narrows the ground state's gap by 0.04 eV.", "As the Fermi level rises through the gap, the defect's charge goes from 0 to −1. (0/−1) isn't settled: at a charge of 0, the study in r²SCAN, with self-interaction taken out, traps its hole, and the hybrid binds it less than that study does, and by under 0.6 eV if at all, on a structure from that study. It isn't known whether the defect can turn positive.", "Counting from the valence-band top, the study from r²SCAN's energies, in the same gap, has (0/−1) at 0.58 eV. That study's energy at a charge of 0 isn't plain r²SCAN's, whose self-interaction tends to spread a carrier. The trapped hole's energy is taken from its orbital, as calculated in the same structure without that carrier.", "At a charge of −1, it has 8 O at 2.74 Å and 4 Sr at 3.18 Å, where Ba had 8 O at 2.72 Å and 4 Sr at 3.32 Å.", "With self-interaction taken out, the study in r²SCAN traps a hole 0.58 eV from the valence-band top, at a charge of 0. Methods can differ by half an eV or more on such a carrier, even on one structure.", "These further numbers aren't settled. A state at a charge of 0 isn't counted, since a carrier is bound less than in r²SCAN with its self-interaction taken out. If it is counted, then by HSE06's own states, at 0 and −1, (0/−1) lies 0.28 eV above the valence-band top. The energy of so spread a hole depends on the cell. At its one k-point, the perfect crystal's highest filled level lies 0.19 eV below the valence-band top, and the hole gains up to 0.14 eV by exchange with itself.", "No starting structure put a second hole into the first one's distortion, so a state with two may lie lower than any here, which would deepen its level or add one.", "HSE06 often makes so wide a gap too narrow, by a few tenths of an eV or, in the widest, by over 2 eV, so levels may lie further from one edge or both than is given, and one just inside the true gap may be missed."]}, "run_times": {"this_property": ["Our DFT code, r²SCAN single point (15 atoms, 45 k-points): 9 s on 4 vCPUs (Intel Xeon).", "Our DFT code, HSE06 single point with band energies (15 atoms, 45 k-points, bands at 1 k-point): 44 s on 16 vCPUs (AMD EPYC).", "Our DFT code, r²SCAN single point with band energies (15 atoms, 5×5×5 k-mesh, bands at 4 k-points): 12 s on 4 vCPUs (Intel Xeon).", "Our DFT code, r²SCAN DFPT Γ-point phonons, permittivity and Born charges with their ground state (15 atoms, 4×4×4 k-mesh, further k-points of its own for the field's response): 43 s on 16 vCPUs (AMD EPYC).", "pydefect, finite-size charge corrections, 12 runs: 2 to 3 s each on 4 vCPUs (AMD EPYC), summing to 32 s.", "Its runs, timed or not, include those on the perfect crystal, and the semilocal search for the defect's structures."]}}